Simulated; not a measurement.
{"formula": "K2SBr6", "space_group": "Fm-3m", "property": "effective masses", "method": {"name": "r²SCAN+rVV10 without spin–orbit coupling or phonons, as the bare bands' conductivity masses, averaged over each edge's carriers at 300 K", "program": "The DFT code and BoltzTraP2 26.3.1", "known_error": "In our tests against HSE06 with spin–orbit coupling, r²SCAN's mean masses were 8% off for the electrons of 12 semiconductors and 13% off for the holes of nine, which were mostly too light."}, "notes": ["The distance to the next band is the least at one k-point, among the states within 0.1 eV of the edge.", "Spin–orbit coupling splits a degenerate valence top, and in our tests on nine cubic crystals made the holes' density-of-states mass 1.8 times lighter.", "The remaining notes are on the crystal's structure and ground state.", "The gap of a halide in r²SCAN+rVV10 is typically 25 to 35% too narrow, by our tests."], "caution": "Some of these results are doubtful; see the notes after them.", "structure": {"cell": {"a": 10.194}, "sites": [["K", "8c", 0.25, 0.25, 0.25], ["S", "4a", 0, 0, 0], ["Br", "24e", 0.2445, 0, 0]], "relaxed_in": "r²SCAN+rVV10", "starting_structure": "a calculated one from the Alexandria database"}, "values": {"electron_mass_mₑ": 0.32, "electron_density_of_states_mass_mₑ": 0.8, "effective_density_of_conduction_states_at_300_K_per_cm3": 1.8e+19, "conduction_bottom_at": "L", "distance_to_the_next_conduction_band_eV": 1.4, "hole_mass_mₑ": 1.3, "hole_density_of_states_mass_mₑ": 5.4, "effective_density_of_valence_states_at_300_K_per_cm3": 3.1e+20, "valence_top_at": "Γ", "distance_to_the_next_valence_band_eV": 0.0}, "ground_state": {"method": "r²SCAN+rVV10", "program": "dft", "energy_above_hull_meV_per_atom": 22, "magnetic_order": "none"}, "notes_on_the_results": {"notes": ["Three bands meet at the valence top, to within 5 meV.", "HSE06 puts the valence top at X, so the holes' masses may differ from these."]}, "run_times": {"this_property": ["r²SCAN+rVV10 single point with band energies, 2 runs (9 atoms, 4×4×4 k-mesh): 13 s (bands at 16 k-points) and 16 s (bands at 44 k-points) on 4 vCPUs (Intel Xeon).", "r²SCAN+rVV10 single point with band energies, 4 runs (9 atoms, 4×4×4 k-mesh): from 7 s to 10 s (both of those: bands at 320 k-points) on 16 vCPUs (Intel Xeon), summing to 37 s.", "BoltzTraP2, band interpolation and Boltzmann transport (9 atoms, 5 bands, 359 irreducible k-points): 9 s on 4 vCPUs (Intel Xeon).", "Together these used 12 vCPU-minutes."]}}